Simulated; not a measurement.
{"formula": "ZrSb", "space_group": "P2_13", "property": "surface energy and work function", "of": {"face": "(1 1 0)", "termination": "Sb, with ZrSb at 0.74 Å beneath it as cut"}, "method": {"name": "r²SCAN on a slab", "program": "dft", "known_error": "In our r²SCAN tests, work functions were 0.2 eV too low on average and up to 0.7 (37 faces of 16 crystals), and five elements' mean surface energies within 21% of measurement; compounds' are untested."}, "notes": ["The surface stress is rough: in our test on one face of a metal, it went from 0.8 to 1.9 N/m with the mesh and the thickness.", "The cut breaks 22.0 Zr–Sb (2.96 to 3.13 Å) and 8.8 Zr–Zr (3.49 Å) bonds per nm², for the two new faces together.", "The slab is bare and stoichiometric. A learned potential (PET-OMat) chose its cut and starting positions, from which r²SCAN relaxed it. A reconstruction may have been missed, and no other thickness was tried.", "The values leave out spin–orbit coupling.", "The remaining notes are on the crystal's structure and ground state.", "A real form can lie above another if it is made at high pressure or temperature. DFT can also misrank two forms, as r²SCAN puts rutile above anatase, and hcp Co above bcc."], "values": {"surface_energy_J_per_m2": 1.18, "work_function_eV": 4.49, "tensile_surface_stress_averaged_over_directions_N_per_m": 1.9, "outer_atoms_move_out_from_slab_middle_A": {"Sb": 0.01}}, "structure": {"cell": {"a": 5.674}, "sites": [["Zr", "4a", 0.1064, 0.1064, 0.1064], ["Sb", "4a", 0.4073, 0.4073, 0.4073]], "relaxed_in": "r²SCAN", "starting_structure": "a calculated one from the Materials Project", "slab": {"atoms": 24, "thickness_A": 12.0, "surface_cell": {"a": 5.67, "b": 8.02, "gamma": 90.0}}}, "ground_state": {"method": "r²SCAN", "program": "dft", "energy_above_hull_meV_per_atom": 9, "magnetic_order": "none"}, "notes_on_the_results": {"notes": ["The remaining notes are on the crystal's structure and ground state.", "The crystal lies 9 meV per atom above another structure of this formula, one from the Materials Project in space group Cmcm."]}, "run_times": {"this_property": ["The learned potential PET-OMat, first guess at the structure, which DFT may not use (8 atoms): 11 s on 4 vCPUs (AMD EPYC).", "The learned potential PET-OMat, screening and relaxations of candidate slabs, 3 runs (at most 112 atoms): from 36 s (1 face) to 2.7 min (8 faces) on 16 vCPUs (AMD EPYC), summing to 4.4 min.", "r²SCAN relaxation in a fixed cell, 3 runs (cell with vacuum): from 43 s (24 atoms, 35 k-points, 5 steps) to 4.8 min (64 atoms, 15 k-points, 7 steps) on 16 vCPUs (AMD EPYC), summing to 6.4 min.", "r²SCAN relaxation in a fixed cell (32 atoms, 25 k-points, cell with vacuum, 5 steps): 68 s on 4 vCPUs (AMD EPYC 9R45).", "r²SCAN single point, 5 runs: from 36 s (32 atoms, 49 k-points, cell with vacuum) to 2.8 min (64 atoms, 28 k-points, cell with vacuum) on 16 vCPUs, summing to 6.3 min.", "r²SCAN single point, 3 runs (8 atoms): from 59 s (1,200 k-points) to 1.8 min (980 k-points) on 4 vCPUs, summing to 4.4 min.", "Together these used 4.9 vCPU-hours.", "These runs were for 4 cuts of its faces together."]}}